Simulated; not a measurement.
{"formula": "BiTaO4", "space_group": "P-1", "property": "surface energy and band edges", "of": {"face": "(0 0 1)", "termination": "O, with Bi at 0.52 Å, O at 0.70 Å, O at 0.95 Å, Ta at 1.05 Å and O at 1.26 Å beneath it as cut"}, "method": {"name": "r²SCAN on a slab, with HSE06 for the band edges that are marked so", "program": "dft", "known_error": "In our tests on ten faces, ionisation energies were on average 0.4 eV off in HSE06 and 0.8 in r²SCAN, and up to 1.1 and 1.7 too low (MgO), and seven faces' affinities 0.3 and 0.4 eV off on average, and up to 0.9 and 1.2; the surface energy is untested."}, "notes": ["The slab is bare and stoichiometric. A learned potential (PET-OMat) chose its cut and starting positions, from which r²SCAN relaxed it, with its middle held. A reconstruction may have been missed.", "The remaining notes are on the crystal's structure and ground state.", "A real form can lie above another if it is made at high pressure or temperature. DFT can also misrank two forms, as r²SCAN puts rutile above anatase, and hcp Co above bcc.", "With spin–orbit coupling a gap in r²SCAN is usually too narrow, so it needn't be nearer the real one than the gap without."], "caution": "Some of these results are doubtful; see the notes after them.", "values": {"surface_energy_J_per_m2": 0.86, "ionisation_energy_eV": 6.31, "electron_affinity_eV": 2.92, "ionisation_energy_hse06_eV": 6.82, "electron_affinity_hse06_eV": 2.61, "gap_at_face_eV": 3.39, "tensile_surface_stress_averaged_over_directions_N_per_m": 0.2, "outer_atoms_move_out_from_slab_middle_A": {"O": -0.13}}, "structure": {"cell": {"a": 5.59, "b": 7.694, "c": 7.805, "alpha": 102.68, "beta": 90.16, "gamma": 93.5}, "sites": [["Bi", "2i", 0.2136, 0.1664, 0.384], ["Bi", "2i", 0.2678, 0.1187, 0.8789], ["Ta", "2i", 0.2585, 0.675, 0.3097], ["Ta", "2i", 0.2752, 0.6568, 0.8083], ["O", "2i", 0.0449, 0.8479, 0.8551], ["O", "2i", 0.0629, 0.8928, 0.3271], ["O", "2i", 0.0575, 0.4556, 0.781], ["O", "2i", 0.2075, 0.6705, 0.5493], ["O", "2i", 0.3408, 0.6838, 0.0531], ["O", "2i", 0.4253, 0.4522, 0.2705], ["O", "2i", 0.4559, 0.1662, 0.6359], ["O", "2i", 0.4893, 0.1058, 0.1783]], "relaxed_in": "r²SCAN", "starting_structure": "a calculated one from the Materials Project", "slab": {"atoms": 72, "thickness_A": 22.8, "surface_cell": {"a": 5.59, "b": 7.69, "gamma": 93.5}}}, "ground_state": {"method": "r²SCAN", "program": "dft", "energy_above_hull_meV_per_atom": 9, "magnetic_order": "none"}, "notes_on_the_results": {"notes": ["The surface energy isn't converged with thickness: a thinner slab gives 0.74 J/m².", "The cut breaks 4.7 Bi–O (2.67 Å) and 4.7 Ta–O (1.91 Å) bonds per nm², besides 4.7 Bi–O (2.70 Å) contacts, for the two new faces together.", "The values leave out spin–orbit coupling, which takes the crystal's gap from 3.39 to 3.05 eV, and can move both band edges.", "Another cut of this face gives 0.92 J/m².", "The remaining notes are on the crystal's structure and ground state.", "The crystal lies 9 meV per atom above another structure of this formula, a measured one (COD 1532721) in space group Pnna.", "Without spin–orbit coupling, a wide gap in r²SCAN of an oxide of Bi is typically within about 10% of the measured edge of absorption."]}, "run_times": {"this_property": ["The learned potential PET-OMat, first guess at the structure, which DFT may not use (24 atoms): 10 s on 4 vCPUs (Intel Xeon).", "The learned potential PET-OMat, screening and relaxations of candidate slabs, 4 runs: from 4.1 min (at most 128 atoms, 1 face) to 13 min (at most 128 atoms, 15 faces) on 16 vCPUs (AMD EPYC), summing to 26 min.", "r²SCAN relaxation in a fixed cell, 9 runs (cell with vacuum): from 24 s (48 atoms, 9 k-points, 7 steps) to 71 s (72 atoms, 6 k-points, 13 steps) on 16 vCPUs, summing to 6.2 min.", "r²SCAN single point, 14 runs: from 7 s (24 atoms, 48 k-points) to 35 s (72 atoms, 12 k-points, cell with vacuum) on 16 vCPUs, summing to 4.3 min.", "r²SCAN single point, 2 runs: 27 s (24 atoms, 48 k-points) and 33 s (48 atoms, 12 k-points, cell with vacuum) on 4 vCPUs.", "r²SCAN single point with band energies, 4 runs (72 atoms, 12 k-points, cell with vacuum): from 49 s to 65 s (both of those: bands at 29 k-points) on 16 vCPUs (AMD EPYC), summing to 3.7 min.", "r²SCAN single point with band energies, 2 runs (24 atoms, bands at 1 k-point): 12 s (18 k-points) and 13 s (24 k-points) on 4 vCPUs (AMD EPYC).", "HSE06 single point with band energies (24 atoms, 18 k-points, bands at 4 k-points): 16 s on 16 vCPUs (AMD EPYC 9R05).", "HSE06 single point, 4 runs (48 atoms, 6 k-points, cell with vacuum): 12 to 23 min each on 16 vCPUs (AMD EPYC), summing to 66 min.", "Together these used 29 vCPU-hours.", "These runs were for 5 cuts of its faces together."]}}